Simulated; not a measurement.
{"title": "Selective deposition: HfCp(NMe₂)₃ [(cyclopentadienyl)tris(dimethylamido)hafnium] on a layer of the inhibitor IMe [1,3-dimethylimidazol-2-ylidene] on bare W(110)", "layer": {"each_molecule_binds_by": "IMe → C₅H₇N₂* + ½ H₂", "molecules_in_the_full_cell": 5, "molecules_per_nm2": 3.4, "note": "The layer is taken as given here, whether or not it would form and last at a process's temperature."}, "notation": "A star marks what is bound to the surface, and an inhibitor's group is written as its formula in square brackets.", "series": [{"series": "Selective deposition: HfCp(NMe₂)₃ [(cyclopentadienyl)tris(dimethylamido)hafnium] on a layer of IMe [1,3-dimethylimidazol-2-ylidene] on each surface", "what_changes": "the surface"}, {"series": "Selective deposition: each precursor on a layer of IMe [1,3-dimethylimidazol-2-ylidene] on bare W(110)", "what_changes": "the precursor"}, {"series": "Selective deposition: HfCp(NMe₂)₃ [(cyclopentadienyl)tris(dimethylamido)hafnium] on a layer of each inhibitor on bare W(110)", "what_changes": "the inhibitor"}], "method": {"slab": "The slab was cut from the bulk crystal, with 4 atomic layers. The lowest 2 are held at the bulk's places. Its pattern was then repeated in a wider cell. Learned potentials proposed the layer's packing. For this record DFT relaxed all but the 42 held atoms of the slab's 154 (W₈₄C₂₅H₃₅N₁₀), in a periodic cell of 12.94 by 12.94 Å at 118° (1.48 nm²) that is 30 Å high. Those atoms and that height are the full layer's.", "dft": "Plane-wave PAW DFT, with a cutoff of 510 eV (around which the plane waves fade out), a 2×2 mesh of k-points shifted from Γ by 0.5 and 0.5 of a step, Gaussian smearing of 0.2 eV and a dipole correction. Each gas is one molecule in a box, at the same cutoff. Structures were converged on r²SCAN+rVV10's own forces, to 0.05 eV/Å, or at worst 0.1, unless a doubt says otherwise, by our optimiser, in which a learned potential only chooses the next point. Each energy is then a single point with a search for lower electronic states, magnetic ones included. The values in optB88-vdW and rev-vdW-DF2 are such single points on r²SCAN+rVV10's structures, and not those methods' own minima or saddles.", "search": "The structures were proposed by the potential PET-MAD (PET-MAD-S 1.6, learned from r²SCAN without spin), with D3(BJ) added. For binding, the whole precursor was dropped on the layer from up to 30 starts, and the lowest were briefly annealed with the layer. A reaction's own start counts as bound too, unless the potential's way in to it has a hump that would hinder it. A lower start behind such a hump is noted, or listed as a reaction if it binds by over 1.8 eV. Each search's energies count from the lowest, in DFT, of a few forms of the layer alone, among them any lower one that it had itself made. These reactions were searched, unless a note says otherwise: the sort that is fastest on the clean face and up to two others, at the roomiest places that the layer leaves, and the likeliest of a few sorts of attack on the inhibitor. For each, the precursor was lowered into the layer from up to 30 starts, held with its bonds half made, and annealed. The lowest structures were climbed to saddles, or scanned along those bonds. Where the top was low, the precursor was also drawn back out by stages, to look for a higher point on its way in. DFT then converged the best path's top and its products, but didn't follow the path between them. A saddle has a negative curvature in DFT along the reacting bonds, and may have soft unstable motions besides. Where none was reached, the top is a structure that springs held, without the springs' energy, which can lie above or below the true saddle. Where the way in has a top too, the values are for the one whose free energy at 500 K is estimated to be higher, and each rate takes whichever is higher by its own method and temperature. A second learned potential also annealed some of the best structures, and its structure is used where DFT found that clearly lower. A lower pose or path, or another reaction altogether, may exist.", "states": "All of these are r²SCAN+rVV10's, unless a key names another method. An atom's number is its place in the cell, and a bonded neighbour is any atom within about 1.3 times the sum of the covalent radii, which at a saddle can be a mere contact. Energies count from the surface before the step, with any arriving gas far away. The dipole is the whole cell's, and is positive where its positive end is on top. The room above a site is the mean distance to the inhibitors' nearest heavy atom from points 1.5, 3 and 4.5 Å above it, each counted up to 6 Å. Positions are those of the precursor and the atoms that hold it, with the vacuum along +z.", "rates": "Rates are by transition-state theory, from each named method's energies on r²SCAN+rVV10's structures, with a value for each temperature. The spread is the range of the methods' logarithms. rev-vdW-DF2 and optB88-vdW are close kin, so their agreement shows little. Gases are ideal, with their translation, rigid rotation, symmetry number and spin. Estimated vibrations come from a rule of ours, which turns a gas's rigid motions into soft vibrations and is fitted to calculated ones, so their prefactors are only typical ones. On 919 calculated states, most of them outside that fit, it misses the free energy's thermal part by 12% on average (about 13-fold in a rate at 280 °C), and by far more with bulky ligands, so it's shifted to match a like calculated state where there is one. For a bulky precursor that is bonded or reacting on an insulator's layer, that shift instead comes from fits of ours to how tightly its structure is held, made on about 4,000 calculated states. With each face left out in turn, they miss those states' thermal part by 5% on average (about threefold in a rate at 250 °C). They're less sure in the most crowded states, and at a top that is no saddle. On a conductor's layer the same fits are used, and are less sure, since they were made on insulators. They're corrected there by half of their mean miss on the clean face, for that precursor or else for others. Every site is taken to cover 0.2 nm², to match the calculated one, to ignore its neighbours and to trap each molecule that strikes it while it's empty. Desorption follows from that by detailed balance. “At once” marks a constant over kT/h, about 10¹³ s⁻¹, where this theory fails and no spread is given. A reaction's rate is how fast an unreacted site is converted for good, if that were its only reaction. A product can fall back until its by-product leaves, or until a further step uses it up, which is assumed to take a second. Only the time that a site spends unreacted is counted, so a rate can exceed that step's. An H atom that splits off an arriving molecule on a metal is assumed not to return. The rate includes the wait for a molecule, so it can't exceed the collisions, and methods that all reach that limit may still differ on the barrier. Tunnelling, other conformers and a weakly bound molecule's free gliding are left out, so the spread isn't the whole error. These are single steps on an ideal face, and not rates of growth."}, "known_errors": ["This method's transition states missed our check against measurements: r²SCAN+rVV10 put 18 of 19, mostly of small molecules on silicon and metals, lower against the gas than experiments do, and was off by 0.38 eV on average (76% of their mean size, or 3.7 decades in a rate at 250 °C), and rev-vdW-DF2 by 0.30 eV (59%). A second check judged r²SCAN+rVV10's mean errors by pass marks that we fixed beforehand. Its measurements are mostly of small molecules, and its desorptions mostly of weakly bound ones, near 200 K. The 55 free-energy barriers to desorption from metals were 22% off, mostly too high, which passes, but is no better than guessing one value for all (rev-vdW-DF2 was 30% off, mostly too low, and misses). Without Au and Ag r²SCAN+rVV10's error is 32%, which would miss. The 31 on bare oxides and graphite were 18% off, which passes (rev-vdW-DF2 was 29% off, and misses). The 20 prefactors of desorption were 1.5 decades off, mostly too high, which only just passes, but is no better than guessing one value for all. The 16 free-energy barriers to a first reaction on metals were 26% off, mostly too low, which misses (rev-vdW-DF2 was 26% off, mostly too low, and misses). The 14 free-energy barriers to a layer's decomposition on metals were 51% off, mostly too high, which misses, and is no better than guessing one value for all (rev-vdW-DF2 was 50% off, and misses). The worst was four times too high, in a perfect layer that left its fragments no free site, and 3 more layers gave no value. The 10 chances that a precursor reacts at a collision were 4.2 decades off, too high in 8, which misses, and is no better than guessing one value for all (rev-vdW-DF2 was 4.0 decades off, too high in 8, and misses). About half of those references are our estimates from the dose that saturates a face, whereas the calculation is for its best site. The 12 chances that H₂ or CH₄ reacts at a collision with a metal were 1.6 decades off, too high in 12, which passes (rev-vdW-DF2 was 1.0 decades off, too high in 10, and passes). The 43 full layers' densities were 27% off, which misses. On metals the outcome was right for 42 of 43 molecules that react on heating, and 18 of 27 that leave whole, which misses. Another 5 of its slowest cases hadn't ended. No rate was checked for a precursor of Mo, Ru or Hf, on a native oxide, or for any precursor on a layer.", "The layer is one packing in a small periodic cell, on an ideal slab, and a missing molecule repeats in every cell. A real layer has a range of gaps, and boundaries and dirt, and can spread aside to make room. A co-reactant can also change it, as by hydrolysing a silane's remaining ligands. So these numbers don't say whether a real film grows. No barrier in a layer has been checked against a measurement.", "Forty cases on layers were searched again, from another seed and with twice the effort. In r²SCAN+rVV10, 76 bound states moved by 0.06 eV on average (5% of the binding), and three were lower by 0.2 to 0.9 eV. 126 reactions' tops moved by 0.15 eV (13% of their mean distance from the gas's level): 12 were lower by 0.2 to 1.3 eV, and 14 higher by 0.2 to 1.0. So the fastest rate at 250 °C moved over a hundredfold on 17 of 75 faces. Both searches share their potentials and their rules for sites, and can miss the same path.", "Outside the rates, energies are electronic ones, extrapolated to no smearing, with no zero-point, thermal or entropy terms and no spin–orbit coupling. They hold for this slab and coverage, and the slab's size wasn't varied for this case.", "These are calculated steps on ideal slabs, and no forecast of whether or where a film grows, even where the methods agree. A rule that we built on such steps called 22 of 50 published cases of selective deposition rightly (44%), where always saying “no selectivity” gets 25."], "on_the_full_layer": {"the_layer_alone": {"room_above_the_roomiest_site_Å": 2.9, "work_function_eV": 1.91, "dipole_e_Å": 2.57}, "binding": {"value": {"quantity": "adsorption energy of the whole precursor, which is negative where it binds", "eV": {"r²SCAN+rVV10": -0.84, "optB88-vdW": -1.01, "rev-vdW-DF2": -0.71}, "agreement": "The slab's 3 methods with dispersion agree on the sign, and span 0.30 eV, or 36% of r²SCAN+rVV10's value."}, "held_by": "no bond or hydrogen bond, going by distances", "shortest_distances_Å": {"its Hf to an inhibitor's H": 3.17}, "height_of_its_Hf_above_the_undisturbed_layer's_highest_heavy_atom_Å": 3.0, "bader_charge_of_the_bound_molecule_e": 0.0}, "reactions": [{"sort": "scission of one of its C–H bonds", "equation": "HfCp(NMe₂)₃ → C₁₁H₂₂HfN₃* + H*, by C–H scission", "outcome": "DFT converged a saddle. On the way in between the inhibitors, the potential found no hump that lay above both its own top of the reaction and a level 1.1 eV under the gas.", "doubts": ["Some of these results are doubtful; see the notes after them."], "values": [{"quantity": "energy of the saddle, from the layer and the gas apart", "eV": {"r²SCAN+rVV10": 1.06, "optB88-vdW": 0.96, "rev-vdW-DF2": 1.29}, "agreement": "The slab's 3 methods with dispersion agree on the sign, and span 0.33 eV, or 31% of r²SCAN+rVV10's value."}, {"quantity": "barrier, from the bound precursor to the saddle", "eV": {"r²SCAN+rVV10": 1.9, "optB88-vdW": 1.96, "rev-vdW-DF2": 2.0}, "agreement": "The slab's 3 methods with dispersion span 0.10 eV, or 5% of r²SCAN+rVV10's value."}, {"quantity": "that top less the same reaction's on the clean face, each from its own reactants apart, in its own cell and at its own best site, which needn't be the same one", "eV": {"r²SCAN+rVV10": 5.01, "optB88-vdW": 3.93, "rev-vdW-DF2": 4.62}, "agreement": "The slab's 3 methods with dispersion agree on the sign, and span 1.08 eV, or 22% of r²SCAN+rVV10's value."}, {"quantity": "reaction energy with all the products on the surface, from the layer and the gas apart", "eV": {"r²SCAN+rVV10": 0.07, "optB88-vdW": -0.06, "rev-vdW-DF2": 0.19}, "agreement": "The slab's 3 methods with dispersion disagree on the sign, and span 0.25 eV, about a value near zero."}], "states": [{"state": "the reaction's top", "energy_eV": 1.06, "lengths_Å": {"C166–H169": 1.69, "H169–W71": 1.86, "C166–W71": 2.65}, "height_of_its_Hf_above_the_undisturbed_layer's_highest_heavy_atom_Å": 1.3, "bonded_neighbours_Å": {"W71": "H169 1.86, C166 2.65, 10 W at 2.69 to 3.22", "C166": "H170 1.09, H171 1.09, N167 1.44, W71 2.65", "H169": "W71 1.86, W66 2.05"}, "bader_charges_e": {"W71": 0.22, "C166": 0.18, "H169": -0.27}, "work_function_eV": 2.1, "dipole_e_Å": 2.42}, {"state": "the products on the surface", "energy_eV": 0.07, "lengths_Å": {"C166–H169": 5.08, "H169–W71": 1.87, "C166–W71": 5.99}, "height_of_its_Hf_above_the_undisturbed_layer's_highest_heavy_atom_Å": 3.1, "bonded_neighbours_Å": {"W71": "H169 1.87, H121 2.07, C113 2.47, 10 W at 2.69 to 3.19", "C166": "H171 1.10, H170 1.11, N167 1.42, Hf155 2.33", "H169": "W71 1.87, W65 2.03, W66 2.11"}, "bader_charges_e": {"W71": 0.3, "C166": 0.05, "H169": -0.5}, "work_function_eV": 3.64, "dipole_e_Å": 1.15}], "positions_Å": {"the reaction's top": "W66 -0.59 8.13 12.59; W71 1.87 9.29 12.78; Hf155 1.07 9.14 18.54; C156 -1.40 9.47 18.89; C157 -1.11 8.32 19.66; C158 -0.29 8.71 20.75; C159 -0.06 10.09 20.65; C160 -0.73 10.57 19.50; H161 -2.03 9.49 18.02; H162 -1.48 7.33 19.47; H163 0.12 8.05 21.51; H164 0.54 10.68 21.32; H165 -0.76 11.60 19.18; C166 1.62 8.80 15.38; N167 1.16 9.58 16.49; C168 1.20 11.02 16.25; H169 0.57 8.96 14.06; H170 2.69 8.87 15.21; H171 1.35 7.75 15.49; H172 2.17 11.35 15.89; H173 0.45 11.32 15.50; H174 0.98 11.58 17.18; C175 1.41 6.08 19.65; N176 1.63 7.22 18.80; C177 2.77 7.00 17.92; H178 0.49 6.18 20.22; H179 1.35 5.16 19.05; H180 2.25 5.95 20.36; H181 3.03 7.92 17.38; H182 3.66 6.69 18.49; H183 2.56 6.23 17.16; C184 2.68 11.51 19.75; N185 2.70 10.12 19.37; C186 3.75 9.44 20.12; H187 3.65 11.99 19.59; H188 1.94 12.08 19.18; H189 2.45 11.64 20.83; H190 3.79 8.38 19.87; H191 3.60 9.53 21.21; H192 4.74 9.88 19.90"}, "notes_on_the_results": {"doubts": ["Its saddle wasn't followed down to the reactants and the products.", "Its product has a HfC₁₁H₂₂N₃ with no bond to the face or the layer. Whether that would stay wasn't calculated."]}}, {"sort": "scission of its Hf–NMe₂ bond", "equation": "HfCp(NMe₂)₃ → Hf(C₅H₅)(NMe₂)₂* + NMe₂*"}], "not_searched": ["No attack on the inhibitor was searched, since none of the usual sorts suits it and this precursor.", "The clean face's reaction HfCp(NMe₂)₃ → Hf(NMe₂)₃* + C₅H₅* wasn't searched here."], "rates": {"celsius": [150, 250, 350], "gas_pressure_Pa": 10, "log10_collisions_with_a_site_per_second": [4.1, 4.1, 4.0], "the_whole_molecule": {"vibrations": "estimated", "entropy_of_adsorption_J_per_mol_K_at_250_C_and_1_bar": -215, "desorption": {"log10_prefactor_per_second_at_250_C": 19.1, "arrhenius_activation_energy_eV_at_250_C": {"r²SCAN+rVV10": 0.72, "optB88-vdW": 0.89}, "log10_rate_constant_per_second": {"r²SCAN+rVV10": [10.5, 12.1, "at once"], "rev-vdW-DF2": [12.0, "at once", "at once"], "optB88-vdW": [8.4, 10.5, 11.9], "spread": [3.6, null, null]}}, "log10_share_of_sites_taken_if_it_did_not_react": {"r²SCAN+rVV10": [-6.4, -8.1, -9.2], "rev-vdW-DF2": [-7.9, -9.3, -10.3], "optB88-vdW": [-4.3, -6.4, -7.8], "spread": [3.6, 2.9, 2.5]}}, "reactions": [{"equation": "HfCp(NMe₂)₃ → C₁₁H₂₂HfN₃* + H*, by C–H scission", "note": "By r²SCAN+rVV10 at 250 °C its H could return within a second, so its rate holds only if that H is carried off.", "vibrations": "estimated", "over_its_transition_state_from_the_bound_molecule": {"log10_prefactor_per_second_at_250_C": 10.7, "arrhenius_activation_energy_eV_at_250_C": {"r²SCAN+rVV10": 1.68, "rev-vdW-DF2": 1.78, "optB88-vdW": 1.75}, "log10_rate_constant_per_second": {"r²SCAN+rVV10": [-9.3, -5.5, -2.9], "rev-vdW-DF2": [-10.5, -6.5, -3.7], "optB88-vdW": [-10.1, -6.1, -3.4], "spread": [1.2, 1.0, 0.8]}}, "log10_reverse_rate_constant_per_second": {"r²SCAN+rVV10": [-0.9, 1.4, 3.0], "rev-vdW-DF2": [-2.1, 0.4, 2.1], "optB88-vdW": [-1.2, 1.2, 2.8], "spread": [1.2, 1.0, 0.9]}, "log10_chance_that_a_colliding_molecule_reacts_before_it_leaves": {"r²SCAN+rVV10": [-19.8, -17.6, -16.1], "rev-vdW-DF2": [-22.5, -19.9, -18.0], "optB88-vdW": [-18.5, -16.6, -15.3], "spread": [4.0, 3.3, 2.7]}, "log10_rate_per_site_per_second_if_it_were_the_only_reaction": {"r²SCAN+rVV10": [-15.7, -13.6, -12.1], "rev-vdW-DF2": [-18.4, -15.8, -14.0], "optB88-vdW": [-14.4, -12.6, -11.3], "spread": [4.0, 3.2, 2.7]}}, {"equation": "HfCp(NMe₂)₃ → Hf(C₅H₅)(NMe₂)₂* + NMe₂*"}]}}, "on_the_layer_with_one_molecule_missing": {"the_layer_alone": {"room_above_the_roomiest_site_Å": 3.6, "work_function_eV": 2.11, "dipole_e_Å": 2.4}, "binding": {"value": {"quantity": "adsorption energy of the whole precursor, which is negative where it binds", "eV": {"r²SCAN+rVV10": -1.02, "optB88-vdW": -1.17, "rev-vdW-DF2": -0.82}, "agreement": "The slab's 3 methods with dispersion agree on the sign, and span 0.35 eV, or 34% of r²SCAN+rVV10's value."}, "held_by": "no bond or hydrogen bond, going by distances", "shortest_distances_Å": {"its H to the face's W": 2.8}, "height_of_its_Hf_above_the_undisturbed_layer's_highest_heavy_atom_Å": 1.3, "bader_charge_of_the_bound_molecule_e": -0.07, "notes": ["optB88-vdW's values are less sure, since the program warned of the bound precursor (density in vacuum).", "rev-vdW-DF2's values are less sure, since the program warned of the bound precursor (density in vacuum)."]}, "reactions": [{"sort": "scission of one of its C–H bonds", "equation": "HfCp(NMe₂)₃ → C₁₁H₂₂HfN₃* + H*, by C–H scission", "outcome": "DFT converged a saddle, which in the learned potential leads from the whole precursor to the products. On the way in between the inhibitors, the potential found no hump that lay above both its own top of the reaction and a level 1.1 eV under the gas.", "values": [{"quantity": "energy of the saddle, from the layer and the gas apart", "eV": {"r²SCAN+rVV10": -0.81, "optB88-vdW": -0.54, "rev-vdW-DF2": -0.4}, "agreement": "The slab's 3 methods with dispersion agree on the sign, and span 0.41 eV, or 51% of r²SCAN+rVV10's value."}, {"quantity": "barrier, from the bound precursor to the saddle", "eV": {"r²SCAN+rVV10": 0.21, "optB88-vdW": 0.63, "rev-vdW-DF2": 0.42}, "agreement": "The slab's 3 methods with dispersion span 0.42 eV, or 200% of r²SCAN+rVV10's value."}, {"quantity": "that top less the same reaction's on the clean face, each from its own reactants apart, in its own cell and at its own best site, which needn't be the same one", "eV": {"r²SCAN+rVV10": 3.14, "optB88-vdW": 2.43, "rev-vdW-DF2": 2.93}, "agreement": "The slab's 3 methods with dispersion agree on the sign, and span 0.71 eV, or 23% of r²SCAN+rVV10's value."}, {"quantity": "reaction energy with all the products on the surface, from the layer and the gas apart", "eV": {"r²SCAN+rVV10": -1.91, "optB88-vdW": -1.58, "rev-vdW-DF2": -1.41}, "agreement": "The slab's 3 methods with dispersion agree on the sign, and span 0.50 eV, or 26% of r²SCAN+rVV10's value."}], "states": [{"state": "the reaction's top", "energy_eV": -0.81, "lengths_Å": {"C142–H147": 1.49, "H147–W71": 1.83, "C142–W71": 2.2}, "height_of_its_Hf_above_the_undisturbed_layer's_highest_heavy_atom_Å": 0.2, "bonded_neighbours_Å": {"W71": "H147 1.83, C142 2.20, 10 W at 2.71 to 3.18", "C142": "C143 1.47, C146 1.47, W71 2.20, W72 2.62, W75 2.68, Hf141 2.81", "H147": "W71 1.83"}, "bader_charges_e": {"W71": 0.24, "C142": -0.41, "H147": -0.15}, "work_function_eV": 2.23, "dipole_e_Å": 2.31}, {"state": "the products on the surface", "energy_eV": -1.91, "lengths_Å": {"C142–H147": 2.63, "H147–W71": 1.97, "C142–W71": 2.18}, "height_of_its_Hf_above_the_undisturbed_layer's_highest_heavy_atom_Å": 0.1, "bonded_neighbours_Å": {"W71": "H147 1.97, C142 2.18, 10 W at 2.73 to 3.18", "C142": "C143 1.46, C146 1.47, W71 2.18, W72 2.63, Hf141 2.71", "H147": "W65 1.89, W71 1.97, W70 2.03"}, "bader_charges_e": {"W71": 0.41, "C142": -0.52, "H147": -0.5}, "work_function_eV": 2.3, "dipole_e_Å": 2.24}], "positions_Å": {"the reaction's top": "W71 1.93 9.24 12.67; W72 1.77 11.98 12.68; W75 4.45 10.40 12.67; Hf141 2.32 9.94 17.32; C142 2.52 10.28 14.53; C143 1.73 11.34 15.17; C144 2.57 12.09 16.06; C145 3.82 11.49 16.09; C146 3.80 10.34 15.23; H147 1.78 8.99 14.47; H148 0.65 11.41 15.10; H149 2.27 12.98 16.60; H150 4.67 11.83 16.66; H151 4.62 9.64 15.09; C152 2.03 7.38 18.68; N153 1.97 7.91 17.32; C154 1.91 6.79 16.41; H155 2.93 6.76 18.82; H156 2.05 8.17 19.43; H157 1.16 6.74 18.88; H158 2.79 6.15 16.51; H159 1.04 6.15 16.62; H160 1.84 7.11 15.37; C161 0.76 11.94 19.05; N162 0.78 10.60 18.50; C163 -0.24 9.79 19.13; H164 -0.17 12.48 18.80; H165 0.83 11.93 20.15; H166 1.60 12.54 18.69; H167 -1.24 10.24 19.05; H168 -0.27 8.80 18.68; H169 -0.05 9.67 20.21; C170 5.19 9.87 18.50; N171 3.78 10.05 18.76; C172 3.56 10.22 20.18; H173 5.38 9.69 17.44; H174 5.78 10.75 18.80; H175 5.59 9.01 19.05; H176 2.50 10.33 20.41; H177 4.09 11.11 20.57; H178 3.94 9.36 20.76"}}], "not_searched": ["No further reaction was searched, since in the learned potential the precursor reacts freely with the face itself."], "rates": {"celsius": [150, 250, 350], "gas_pressure_Pa": 10, "log10_collisions_with_a_site_per_second": [4.1, 4.1, 4.0], "the_whole_molecule": {"vibrations": "estimated", "entropy_of_adsorption_J_per_mol_K_at_250_C_and_1_bar": -215, "desorption": {"log10_prefactor_per_second_at_250_C": 19.1, "arrhenius_activation_energy_eV_at_250_C": {"r²SCAN+rVV10": 0.9, "rev-vdW-DF2": 0.71, "optB88-vdW": 1.05}, "log10_rate_constant_per_second": {"r²SCAN+rVV10": [8.3, 10.4, 11.8], "rev-vdW-DF2": [10.7, 12.3, "at once"], "optB88-vdW": [6.5, 9.0, 10.6], "spread": [4.2, 3.3, null]}}, "log10_share_of_sites_taken_if_it_did_not_react": {"r²SCAN+rVV10": [-4.2, -6.3, -7.7], "rev-vdW-DF2": [-6.5, -8.2, -9.3], "optB88-vdW": [-2.4, -4.9, -6.5], "spread": [4.1, 3.3, 2.8]}}, "reactions": [{"equation": "HfCp(NMe₂)₃ → C₁₁H₂₂HfN₃* + H*, by C–H scission", "note": "By r²SCAN+rVV10 at 250 °C its H could return within a second, so its rate holds only if that H is carried off.", "vibrations": "estimated", "over_its_transition_state_from_the_bound_molecule": {"log10_prefactor_per_second_at_250_C": 10.9, "arrhenius_activation_energy_eV_at_250_C": {"rev-vdW-DF2": 0.21, "optB88-vdW": 0.41}, "log10_rate_constant_per_second": {"r²SCAN+rVV10": [11.0, 11.0, 11.0], "rev-vdW-DF2": [8.5, 8.9, 9.3], "optB88-vdW": [6.0, 7.0, 7.6], "spread": [5.0, 4.0, 3.4]}}, "log10_reverse_rate_constant_per_second": {"r²SCAN+rVV10": [-0.1, 2.4, 4.2], "rev-vdW-DF2": [0.9, 3.3, 4.9], "optB88-vdW": [0.6, 3.0, 4.7], "spread": [1.0, 0.9, 0.7]}, "log10_chance_that_a_colliding_molecule_reacts_before_it_leaves": {"r²SCAN+rVV10": [0.0, -0.1, -0.9], "rev-vdW-DF2": [-2.2, -3.4, -4.1], "optB88-vdW": [-0.6, -2.0, -3.0], "spread": [2.2, 3.3, 3.2]}, "log10_rate_per_site_per_second": {"r²SCAN+rVV10": [4.1, 4.0, 3.2], "rev-vdW-DF2": [1.9, 0.7, -0.1], "optB88-vdW": [3.5, 2.1, 1.1], "spread": [2.2, 3.3, 3.3]}}]}}, "run_times": ["annealing of the layer with the learned potential PET-MAD and D3(BJ), 2 runs (140 to 154 atoms): 356 to 363 s each on 16 vCPUs (AMD EPYC, Intel Xeon).", "search for the precursor's poses on the layer with the learned potential PET-MAD and D3(BJ), 2 runs (178 to 192 atoms): 721 to 940 s each on 16 vCPUs (Intel Xeon).", "search for the precursor's reaction in the layer with the learned potential PET-MAD and D3(BJ), 3 runs (178 to 192 atoms): 1,507 to 2,810 s each on 16 vCPUs (AMD EPYC, Intel Xeon).", "r²SCAN+rVV10 relaxation of a molecule in the DFT code, with the learned potential PET-MAD choosing the steps (38 atoms): 99 s on 16 vCPUs (AMD EPYC).", "r²SCAN+rVV10 single point of a molecule in the DFT code, with a search for lower electronic states (38 atoms): 65 s on 16 vCPUs (AMD EPYC).", "r²SCAN+rVV10 relaxation, with the learned potential PET-MAD choosing the steps, 11 runs (140 to 192 atoms): 56 to 2,829 s each on 16 vCPUs (AMD EPYC, Intel Xeon).", "anneals by molecular dynamics, and relaxations with a learned potential, and not DFT, 6 runs (178 to 192 atoms): 85 to 187 s each on one shared H100.", "r²SCAN+rVV10 single point, with a search for lower electronic states, 9 runs (140 to 192 atoms): 894 to 3,506 s each on 16 vCPUs (AMD EPYC, Intel Xeon).", "r²SCAN+rVV10 search for a saddle in the DFT code, with the learned potential PET-MAD choosing the steps, 4 runs (178 to 192 atoms): 365 to 570 s each on 16 vCPUs (AMD EPYC).", "r²SCAN+rVV10 held relaxation, with the learned potential PET-MAD choosing the steps (192 atoms): 476 s on 16 vCPUs (Intel Xeon).", "rev-vdW-DF2 single point, with a search for lower electronic states, 9 runs (140 to 192 atoms): 434 to 1,983 s each on 16 vCPUs (AMD EPYC, Intel Xeon).", "optB88-vdW single point, with a search for lower electronic states, 9 runs (140 to 192 atoms): 576 to 2,542 s each on 16 vCPUs (AMD EPYC, Intel Xeon).", "rev-vdW-DF2 single point of a molecule in the DFT code, with a search for lower electronic states (38 atoms): 35 s on 16 vCPUs (AMD EPYC).", "optB88-vdW single point of a molecule in the DFT code, with a search for lower electronic states (38 atoms): 25 s on 16 vCPUs (AMD EPYC)."]}